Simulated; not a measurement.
{"formula": "C4H6CuO6", "space_group": "P2_1/c", "property": "effective masses", "method": {"name": "r²SCAN+rVV10 without spin–orbit coupling or phonons, as the bare bands' conductivity masses, averaged over each edge's carriers at 300 K", "program": "The DFT code and BoltzTraP2 26.3.1"}, "notes": ["The layers lie in the bc plane.", "A carrier's mass is the harmonic mean over directions.", "The distance to the next band is the least at one k-point, among the states within 0.1 eV of the edge.", "A density-of-states mass is that of one band with both spins which would hold as many carriers.", "The moments are held in their order, which a real crystal may have lost at 300 K. Another order, even of nearly the same energy, can halve or double a heavy mass.", "Coordinates of k are in the reciprocal axes of the conventional cell.", "The remaining notes are on the crystal's structure and ground state.", "r²SCAN binds monovalent Cu in oxides too weakly against divalent Cu and the metal, by about 0.1 eV for each Cu atom in our test against measurement. So it makes Cu₂O unstable against CuO and Cu, though the real one is stable.", "Without a U, the gap in r²SCAN+rVV10 of a compound with moments on an open d shell can be several times too narrow.", "r²SCAN+rVV10 can choose the wrong magnetic order, or give one to a crystal that really has none."], "caution": "Some of these results are doubtful; see the notes after them.", "values": {"electron_mass_mₑ": 18, "electron_masses_by_direction_mₑ": {"along b": 12, "at 16° from the normal to the bc plane": 19, "at 16° from c": 42}, "electron_mass_within_layers_mₑ": 18, "electron_density_of_states_mass_mₑ": 7.2, "effective_density_of_conduction_states_at_300_K_per_cm3": 4.8e+20, "conduction_bottom_at": "Γ", "distance_to_the_next_conduction_band_of_its_spin_eV": 0.0, "distance_to_the_conduction_bottom_of_the_other_spin_eV": 2.86, "hole_mass_mₑ": 14, "hole_masses_by_direction_mₑ": {"along b": 8.5, "at 4° from c": 14, "at 4° from the normal to the bc plane": 45}, "hole_mass_within_layers_mₑ": 11, "hole_density_of_states_mass_mₑ": 9.4, "effective_density_of_valence_states_at_300_K_per_cm3": 7.2e+20, "valence_top_at": "zone-boundary point k = (0.5, 0, 0)", "distance_to_the_next_valence_band_of_its_spin_eV": 0.0, "distance_to_the_valence_top_of_the_other_spin_eV": 0.08}, "structure": {"cell": {"a": 4.889, "b": 8.949, "c": 7.256, "beta": 107.62}, "sites": [["Cu", "2a", 0, 0, 0], ["H", "4e", 0.2565, 0.1395, 0.6138], ["H", "4e", 0.3875, 0.1697, 0.4147], ["H", "4e", 0.5286, 0.125, 0.1409], ["C", "4e", 0.059, 0.7164, 0.1401], ["C", "4e", 0.2457, 0.2144, 0.4923], ["O", "4e", 0.1613, 0.5999, 0.2309], ["O", "4e", 0.2021, 0.6633, 0.6531], ["O", "4e", 0.3226, 0.1368, 0.0543]], "relaxed_in": "r²SCAN+rVV10", "starting_structure": "a measured one from the Crystallography Open Database"}, "ground_state": {"method": "r²SCAN+rVV10", "program": "dft", "energy_above_hull_meV_per_atom": 156, "magnetic_order": "ferromagnetic", "kind_of_order_is_decided_in_this_method": false}, "notes_on_the_results": {"notes": ["The gap of these bands, 1.88 eV, is well under HSE06's, 4.38, but HSE06 can overstate the gaps of such compounds, so either may be the nearer.", "The remaining notes are on the crystal's structure and ground state.", "Its volume ends 8% smaller and its cell's c ends 9% shorter than in the measured structure from which it began. The calculation leaves out thermal and zero-point expansion.", "The magnetic order is undecided, since the lowest states are too close to rank with confidence.", "The gap depends on the order: in r²SCAN+rVV10 and on the same k-points, another state, with opposed spins and no net moment, has a gap that is 0.06 eV wider."], "on_the_method": {"known_error": "We have no test on magnets or on bands as narrow as its electrons' and holes', whose masses depend strongly on the functional, and whose real carriers often hop as small polarons."}}, "run_times": {"this_property": ["r²SCAN+rVV10 single point with band energies, 6 runs (34 atoms, 144 k-points, spin-polarised): from 19 s (bands at 56 k-points) to 1.9 min (bands at 320 k-points) on 16 vCPUs, summing to 6.3 min.", "BoltzTraP2, band interpolation and Boltzmann transport (34 atoms, 8 bands, 367 irreducible k-points): 5 s on 4 vCPUs (AMD EPYC).", "Together these used 1.7 vCPU-hours."]}}